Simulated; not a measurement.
{"formula": "IrPdAl2", "space_group": "Fm-3m", "property": "plasma frequency and Fermi velocity", "method": {"name": "r²SCAN", "program": "The DFT code and BoltzTraP2 26.3.1", "known_error": "In our tests on 28 metals, its plasma frequencies missed the measured ones by 13% in the median and were mostly too high, most of all in the magnets Fe and FeSn, at 1.7 and 2.6 times the measured."}, "notes": ["BoltzTraP2 interpolated the bands from 120 irreducible k-points. The sums over the Fermi surface are at 300 K, without spin–orbit coupling. The plasma frequency is Drude's, unscreened. All electrons are taken to have one mean free path λ, which isn't calculated. Correlations that make electrons heavier are left out."], "structure": {"cell": {"a": 6.053}, "sites": [["Ir", "4a", 0, 0, 0], ["Pd", "4b", 0.5, 0.5, 0.5], ["Al", "8c", 0.25, 0.25, 0.25]], "relaxed_in": "r²SCAN", "starting_structure": "a calculated one from the Alexandria database"}, "values": {"plasma_frequency_eV": 7.12, "rms_fermi_velocity_1e5_m_per_s": 8.21, "resistivity_times_mean_free_path_1e-16_ohm_m2": 8.51}, "ground_state": {"method": "r²SCAN", "program": "dft", "energy_above_hull_meV_per_atom": 68, "magnetic_order": "none"}, "notes_on_the_results": {"notes": ["On their own k-mesh, these sums have 0.40 states per eV and atom at the Fermi level."]}, "run_times": {"this_property": ["r²SCAN single point with band energies, 3 runs (4 atoms, 9×9×9 k-mesh): from 6 s (bands at 56 k-points) to 9 s (bands at 320 k-points) on 4 vCPUs (Intel Xeon), summing to 23 s.", "BoltzTraP2, band interpolation and Boltzmann transport, 2 runs (4 atoms, 3 bands): 10 s (120 irreducible k-points) and 15 s (56 irreducible k-points) on 4 vCPUs (AMD EPYC).", "Together these used 3.2 vCPU-minutes."]}}